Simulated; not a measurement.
{"formula": "Ba3TmRu2O9", "space_group": "P6_3/mmc", "property": "infrared spectrum", "method": {"name": "r²SCAN, from the harmonic vibrations at Γ and the Born charges, with those charges from Berry phases, and with the electronic permittivity in HSE06", "program": "our DFT code", "known_error": "In our tests of r²SCAN on 200 measured infrared and Raman lines of 41 crystals, half of the frequencies were within 1.6% and nine in ten within 7%, soft ones worst, but no intensity was compared with a measurement; none of those tests used our PAW files with 4f in the core or was on a magnet."}, "notes": ["In our tests HSE06's electronic permittivity was 5% below the measured one in MnO, and 7 to 25% below PBEsol+U's in four oxides.", "By symmetry, the optical modes are 5A1g + 6E1g + 8E2g, seen in Raman spectra alone; 6A2u + 8E1u, seen in infrared spectra alone; and A1u + 2A2g + 6B1g + 2B1u + B2g + 6B2u + 7E2u, seen in neither.", "Only a few kinds of bond are examined in naming a mode's motion, so it may also stretch others.", "The lines are at their harmonic, transverse frequencies. Stability away from Γ wasn't calculated. Intensities are areas, averaged over directions and for a mole of the formula as it's written. A relative one has the largest as 100, and is null where symmetry forbids the line. Brackets give the direction of the field that is absorbed. Only the main shares of the kinetic energy are given.", "The remaining notes are on the crystal's structure and ground state.", "Tm is calculated as trivalent, with its 4f electrons held in the core, so their moment and levels are left out. Its PAW file is pslibrary's, regenerated with an added f projector that was set by agreement with VASP.", "Tm's empty 4f level may really lie below the conduction band, and narrow the gap.", "r²SCAN can choose the wrong magnetic order, or give one to a crystal that really has none."], "caution": "The crystal's structure or ground state is in some doubt; see the notes after the results.", "values": {"infrared_active_lines": 14, "strongest_line_cm-1": 602, "its_intensity_km_per_mol": 4025, "total_intensity_km_per_mol": 16434, "highest_polar_longitudinal_frequency_cm-1": 730, "lines": [{"frequency_cm-1": 55, "symmetry": "E2u", "relative_intensity": null, "raman_active": false, "kinetic_energy": "Ba 39%, Tm 28%, O 19%"}, {"frequency_cm-1": 66, "symmetry": "E2g", "relative_intensity": null, "raman_active": true, "kinetic_energy": "Ba 81%"}, {"frequency_cm-1": 71, "symmetry": "B1g", "relative_intensity": null, "raman_active": false, "kinetic_energy": "Ba 99%"}, {"frequency_cm-1": 74, "symmetry": "A2g", "relative_intensity": null, "raman_active": false, "kinetic_energy": "O 100%", "motion": "turns Ru₂O₉ groups"}, {"frequency_cm-1": 76, "symmetry": "A2u (∥ c)", "relative_intensity": 5, "raman_active": false, "kinetic_energy": "Ba 76%"}, {"frequency_cm-1": 83, "symmetry": "E1g", "relative_intensity": null, "raman_active": true, "kinetic_energy": "Ba 43%, O 42%"}, {"frequency_cm-1": 85, "symmetry": "A1g", "relative_intensity": null, "raman_active": true, "kinetic_energy": "Ba 99%"}, {"frequency_cm-1": 89, "symmetry": "B2u", "relative_intensity": null, "raman_active": false, "kinetic_energy": "Ba 98%"}, {"frequency_cm-1": 94, "symmetry": "E1u (⊥ c)", "relative_intensity": 1, "raman_active": false, "kinetic_energy": "Ba 89%"}, {"frequency_cm-1": 105, "symmetry": "E2g", "relative_intensity": null, "raman_active": true, "kinetic_energy": "Ba 99%"}, {"frequency_cm-1": 109, "symmetry": "E1g", "relative_intensity": null, "raman_active": true, "kinetic_energy": "Ba 56%, O 37%"}, {"frequency_cm-1": 110, "symmetry": "B1g", "relative_intensity": null, "raman_active": false, "kinetic_energy": "Ba 100%"}, {"frequency_cm-1": 110, "symmetry": "E2u", "relative_intensity": null, "raman_active": false, "kinetic_energy": "Ba 60%, O 20%"}, {"frequency_cm-1": 111, "symmetry": "A2u (∥ c)", "relative_intensity": 4, "raman_active": false, "kinetic_energy": "Ba 72%, Ru 18%"}, {"frequency_cm-1": 114, "symmetry": "E1u (⊥ c)", "relative_intensity": 17, "raman_active": false, "kinetic_energy": "Ba 63%"}, {"frequency_cm-1": 129, "symmetry": "B1u", "relative_intensity": null, "raman_active": false, "kinetic_energy": "O 100%", "motion": "turns Ru₂O₉ groups"}, {"frequency_cm-1": 134, "symmetry": "E2g", "relative_intensity": null, "raman_active": true, "kinetic_energy": "O 56%, Ru 26%, Ba 18%", "motion": "shifts Ru₂O₉ groups"}, {"frequency_cm-1": 144, "symmetry": "B2u", "relative_intensity": null, "raman_active": false, "kinetic_energy": "Tm 85%"}, {"frequency_cm-1": 152, "symmetry": "B2g", "relative_intensity": null, "raman_active": false, "kinetic_energy": "O 100%", "motion": "bends Ru₂O₉ groups"}, {"frequency_cm-1": 153, "symmetry": "B1g", "relative_intensity": null, "raman_active": false, "kinetic_energy": "Ru 74%, O 25%", "motion": "shifts Ru₂O₉ groups"}, {"frequency_cm-1": 174, "symmetry": "E2g", "relative_intensity": null, "raman_active": true, "kinetic_energy": "O 77%, Ru 22%", "motion": "bends Ru₂O₉ groups"}, {"frequency_cm-1": 177, "symmetry": "E1u (⊥ c)", "relative_intensity": 26, "raman_active": false, "kinetic_energy": "Tm 47%, O 35%, Ru 16%"}, {"frequency_cm-1": 183, "symmetry": "E2u", "relative_intensity": null, "raman_active": false, "kinetic_energy": "Tm 59%, O 34%"}, {"frequency_cm-1": 185, "symmetry": "A2u (∥ c)", "relative_intensity": 19, "raman_active": false, "kinetic_energy": "Tm 69%"}, {"frequency_cm-1": 201, "symmetry": "A1u", "relative_intensity": null, "raman_active": false, "kinetic_energy": "O 100%", "motion": "bends Ru₂O₉ groups"}, {"frequency_cm-1": 208, "symmetry": "E1u (⊥ c)", "relative_intensity": 8, "raman_active": false, "kinetic_energy": "O 84%", "motion": "bends Ru₂O₉ groups"}, {"frequency_cm-1": 241, "symmetry": "A2g", "relative_intensity": null, "raman_active": false, "kinetic_energy": "O 100%", "motion": "bends Ru₂O₉ groups"}, {"frequency_cm-1": 254, "symmetry": "B1u", "relative_intensity": null, "raman_active": false, "kinetic_energy": "O 100%", "motion": "bends Ru₂O₉ groups"}, {"frequency_cm-1": 259, "symmetry": "E1g", "relative_intensity": null, "raman_active": true, "kinetic_energy": "Ru 66%, O 34%", "motion": "bends Ru₂O₉ groups"}, {"frequency_cm-1": 260, "symmetry": "E2u", "relative_intensity": null, "raman_active": false, "kinetic_energy": "O 83%, Ru 16%", "motion": "bends Ru₂O₉ groups"}, {"frequency_cm-1": 284, "symmetry": "E1u (⊥ c)", "relative_intensity": 16, "raman_active": false, "kinetic_energy": "O 88%", "motion": "bends Ru₂O₉ groups"}, {"frequency_cm-1": 287, "symmetry": "E2u", "relative_intensity": null, "raman_active": false, "kinetic_energy": "Ru 50%, O 48%", "motion": "bends Ru₂O₉ groups"}, {"frequency_cm-1": 290, "symmetry": "A1g", "relative_intensity": null, "raman_active": true, "kinetic_energy": "Ru 56%, O 44%", "motion": "bends Ru₂O₉ groups"}, {"frequency_cm-1": 299, "symmetry": "B2u", "relative_intensity": null, "raman_active": false, "kinetic_energy": "Ru 52%, O 35%", "motion": "bends Ru₂O₉ groups"}, {"frequency_cm-1": 325, "symmetry": "E2g", "relative_intensity": null, "raman_active": true, "kinetic_energy": "O 87%", "motion": "bends Ru₂O₉ groups"}, {"frequency_cm-1": 327, "symmetry": "A2u (∥ c)", "relative_intensity": 31, "raman_active": false, "kinetic_energy": "O 71%, Ru 28%", "motion": "bends Ru₂O₉ groups"}, {"frequency_cm-1": 333, "symmetry": "E1g", "relative_intensity": null, "raman_active": true, "kinetic_energy": "O 92%", "motion": "bends Ru₂O₉ groups"}, {"frequency_cm-1": 352, "symmetry": "E1u (⊥ c)", "relative_intensity": 10, "raman_active": false, "kinetic_energy": "O 86%", "motion": "bends Ru₂O₉ groups"}, {"frequency_cm-1": 353, "symmetry": "E2g", "relative_intensity": null, "raman_active": true, "kinetic_energy": "O 92%", "motion": "bends Ru₂O₉ groups"}, {"frequency_cm-1": 362, "symmetry": "B1g", "relative_intensity": null, "raman_active": false, "kinetic_energy": "O 93%", "motion": "bends Ru₂O₉ groups"}, {"frequency_cm-1": 395, "symmetry": "B2u", "relative_intensity": null, "raman_active": false, "kinetic_energy": "O 71%, Ru 29%", "motion": "bends Ru₂O₉ groups"}, {"frequency_cm-1": 401, "symmetry": "E2u", "relative_intensity": null, "raman_active": false, "kinetic_energy": "O 100%", "motion": "stretches Ru–O antisymmetrically"}, {"frequency_cm-1": 402, "symmetry": "E1g", "relative_intensity": null, "raman_active": true, "kinetic_energy": "O 100%", "motion": "stretches Ru–O antisymmetrically"}, {"frequency_cm-1": 404, "symmetry": "A1g", "relative_intensity": null, "raman_active": true, "kinetic_energy": "O 66%, Ru 33%", "motion": "bends Ru₂O₉ groups"}, {"frequency_cm-1": 463, "symmetry": "A2u (∥ c)", "relative_intensity": 39, "raman_active": false, "kinetic_energy": "O 84%, Ru 15%", "motion": "stretches Ru–O"}, {"frequency_cm-1": 503, "symmetry": "B1g", "relative_intensity": null, "raman_active": false, "kinetic_energy": "O 85%", "motion": "stretches Ru–O"}, {"frequency_cm-1": 526, "symmetry": "E1u (⊥ c)", "relative_intensity": 60, "raman_active": false, "kinetic_energy": "O 82%, Ru 18%", "motion": "stretches Ru–O"}, {"frequency_cm-1": 527, "symmetry": "E2g", "relative_intensity": null, "raman_active": true, "kinetic_energy": "O 84%, Ru 16%", "motion": "stretches Ru–O"}, {"frequency_cm-1": 583, "symmetry": "E2u", "relative_intensity": null, "raman_active": false, "kinetic_energy": "O 95%", "motion": "stretches Ru–O antisymmetrically"}, {"frequency_cm-1": 598, "symmetry": "E1g", "relative_intensity": null, "raman_active": true, "kinetic_energy": "O 96%", "motion": "stretches Ru–O antisymmetrically"}, {"frequency_cm-1": 599, "symmetry": "B2u", "relative_intensity": null, "raman_active": false, "kinetic_energy": "O 91%", "motion": "stretches Ru–O symmetrically"}, {"frequency_cm-1": 601, "symmetry": "A1g", "relative_intensity": null, "raman_active": true, "kinetic_energy": "O 94%", "motion": "stretches Ru–O symmetrically"}, {"frequency_cm-1": 602, "symmetry": "E1u (⊥ c)", "relative_intensity": 100, "raman_active": false, "kinetic_energy": "O 96%", "motion": "stretches Ru–O antisymmetrically"}, {"frequency_cm-1": 616, "symmetry": "E2g", "relative_intensity": null, "raman_active": true, "kinetic_energy": "O 96%", "motion": "stretches Ru–O antisymmetrically"}, {"frequency_cm-1": 629, "symmetry": "A2u (∥ c)", "relative_intensity": 73, "raman_active": false, "kinetic_energy": "O 98%", "motion": "stretches Ru–O symmetrically"}, {"frequency_cm-1": 722, "symmetry": "B2u", "relative_intensity": null, "raman_active": false, "kinetic_energy": "O 94%", "motion": "stretches Ru–O symmetrically"}, {"frequency_cm-1": 788, "symmetry": "B1g", "relative_intensity": null, "raman_active": false, "kinetic_energy": "O 96%", "motion": "stretches Ru–O symmetrically"}, {"frequency_cm-1": 795, "symmetry": "A1g", "relative_intensity": null, "raman_active": true, "kinetic_energy": "O 96%", "motion": "stretches Ru–O symmetrically"}]}, "structure": {"cell": {"a": 5.886, "c": 14.348}, "sites": [["Ba", "2b", 0, 0, 0.25], ["Ba", "4f", "1/3", "2/3", 0.096], ["Tm", "2a", 0, 0, 0], ["Ru", "4f", "1/3", "2/3", 0.6609], ["O", "6h", 0.5111, 0.0222, 0.25], ["O", "12k", 0.1746, 0.3492, 0.5872]], "relaxed_in": "r²SCAN", "starting_structure": "a measured one from the Crystallography Open Database"}, "ground_state": {"method": "r²SCAN", "program": "our DFT code", "energy_above_hull_meV_per_atom": 0, "magnetic_order_without_4f_moments": "antiferromagnetic"}, "notes_on_the_results": {"notes": ["The Born charges, as means over directions and each element's atoms, are 2.83 for Ba, 5.91 for Tm, 4.44 for Ru and −2.59 for O. A line's dipole needn't follow from the mean Born charges, since their principal values run from 1.57 to 3.15 for Ba and from −5.07 to −1.61 for O.", "The remaining notes are on the crystal's structure and ground state.", "Without a U, the gap in r²SCAN of a compound with moments on an open d shell can be several times too narrow.", "The ground state leaves out spin–orbit coupling, which is strong on Ru, and can change or remove the moments, and with them the order and any gap."]}, "run_times": {"this_property": ["Our DFT code, r²SCAN finite-difference Γ-point phonons with their ground state (30 atoms, 147 k-points, spin-polarised): 49 min on 16 vCPUs (Intel Xeon).", "Our DFT code, r²SCAN single point with Berry-phase polarisation, 15 runs (30 atoms, 147 k-points, spin-polarised): 41 s to 3.3 min each on 16 vCPUs (Intel Xeon), summing to 27 min.", "Our DFT code, HSE06 single point (30 atoms, 32 k-points, spin-polarised): 8.5 min on 16 vCPUs (Intel Xeon).", "Our DFT code, HSE06 DFPT permittivity and Born charges with their ground state (30 atoms, 32 k-points, spin-polarised): 42 min on 32 vCPUs (Intel Xeon).", "Together these used 45 vCPU-hours."]}}